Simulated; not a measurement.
{"material": "amorphous SiO₂/largely crystalline HfO₂ with an oxide layer of 75% W and 25% Yb", "family": "dipole layers between amorphous silica and largely crystalline hafnia", "design": {"dopant": "W", "codopant": "Yb", "share": 25}, "added_cations_1e14_per_cm2": {"W": 5.44, "Yb": 1.81}, "method": "Learned potentials made this structure. NEP89 quenched the two films, and PET-MAD relaxed them, and then, with every mass set to 25 u, melted the middle of the stack at 5000 K, held it at 3200 K for 4.5 ps, cooled it to 1400 K in 9 ps and then to 100 K, and relaxed it. r²SCAN in VASP at 420 eV (PAW, Γ point, dipole correction) then relaxed it for up to 12 steps, towards 0.12 eV/Å. Atoms tagged 0 stayed where the potentials put them, and those tagged 2 moved as one body. A threshold shift is the vacuum step of a blank, which is the same stack with a layer of HfO₂, less this stack's. The learned potential is poor for open 4f shells, so it melted Lu in place of Yb, and only the DFT relaxation tells the two apart. There Yb is trivalent, with its 4f electrons held in the core, so their levels are left out of the gap. Our DFT code has no PAW file of Eu, Gd or Yb with 4f in the core, so VASP calculated these cells. The undoped ones are our DFT code's.", "check_against_measurements": "This method missed its check: for six elements, differences between mean shifts were 0.32 V off, where 0.25 was allowed and predicting no change gives 0.44. That supports a large change's direction, and not its size. The other quantities are unchecked. No measured shift was compared for W. No measured shift was compared for Yb.", "limits": "There is no silicon channel, gate metal or fixed charge, and the layer was put at the interface by hand. The potentials have no explicit long-range electrostatics. PET-MAD's energies favour large dipoles more than r²SCAN's do, so it probably exaggerates differences between layers. The slab's free faces can set its gap. The melt's height is fixed by an assumed volume for each oxide, which the added thickness mostly repeats.", "note": "This is one small glass. Its step scatters from glass to glass by 0.6 to 1.2 V, depending on the layer, so only the mean of many is a prediction. A state's shares are of its weight inside VASP's PAW spheres, and another division would give other shares.", "zero_of_the_shifts": "The blank only adds HfO₂ to HfO₂, which should shift nothing, yet its vacuum step lies 0.26 ± 0.05 V from that of the stack with no layer, for an unknown cause. So the zero of these shifts is unsure by about that much, and those from the blank were mostly more negative than the measured ones. This layer's mean shift is negative from the blank and positive from the stack with no layer, so the calculation doesn't show which way it moves a threshold.", "threshold_shift_of_all_cells_V": {"mean": -0.183, "standard_error": 0.09, "cells": 126, "mean_from_the_stack_with_no_layer": 0.083}, "r2SCAN": {"vacuum_step_hafnia_less_silica_eV": -1.335, "slab_gap_eV": 3.106, "highest_filled_state_shares": {"Si": 0.0, "O": 0.92, "Hf": 0.07, "W": 0.0, "Yb": 0.0}, "lowest_empty_state_shares": {"Si": 0.0, "O": 0.2, "Hf": 0.05, "W": 0.73, "Yb": 0.02}, "threshold_shift_V": 0.484, "largest_force_left_eV_per_angstrom": 0.105, "dopants": {"W": {"effective_coordination_number": 4.2, "oxygen_bond_angstrom": 1.821, "share_of_its_oxygens_on_Si": 0.04, "share_of_its_oxygens_on_Hf": 0.56}, "Yb": {"effective_coordination_number": 5.22, "oxygen_bond_angstrom": 2.198, "share_of_its_oxygens_on_Si": 0.17, "share_of_its_oxygens_on_Hf": 0.33}}, "Si_O_Si_bridges": 47, "oxygens_on_one_Si": 2, "O_O_bonds": 0}, "structure_from_the_learned_potentials": {"cell_angstrom": [10.5, 10.5, 30.0], "elements": "Si O Si O O O O O O Si O O O O Si Si O Si O Si O O O O Si O Si Si O O Si O O Si Si Si O O O Si O Si O O O Si Si Si Si O O O O O O O O O O O Si Si O O Si O O Si O O O O O O O Hf Hf O O Hf O O O Hf O O Hf O Hf O O Hf O Hf O O Hf Hf O O Hf O O Hf O O O O Hf Hf Hf O O O O O Hf O Hf O O O O O O O O Hf Hf O O O Hf Hf Hf O O O O O O Hf Hf O O O O W W Yb W O O O O O O O O O O O Yb O O W O O O W W O O", "tags": "00010100001101010001111001111001111101100101001000011001000111011110001111212111112121212121211111221211212122221112212222211211122122121222122211111111111111111111111111111", "positions_angstrom": [[9.522, 5.212, 6.271], [1.116, 10.161, 7.482], [8.882, 2.516, 6.264], [1.886, 9.767, 11.523], [2.77, 6.05, 5.439], [8.259, 2.996, 12.272], [8.828, 3.955, 5.488], [6.67, 3.954, 8.837], [2.35, 8.626, 5.557], [1.227, 9.735, 5.892], [0.273, 7.737, 12.305], [9.188, 5.545, 12.323], [7.623, 1.512, 5.997], [4.609, 8.265, 9.958], [9.323, 7.994, 6.211], [3.39, 4.417, 9.014], [2.025, 3.406, 5.176], [4.542, 7.228, 8.722], [2.175, 1.933, 7.227], [2.884, 0.372, 10.902], [8.526, 1.16, 10.401], [0.768, 1.829, 9.401], [2.431, 1.86, 11.379], [5.944, 7.46, 7.903], [6.15, 8.318, 6.523], [4.443, 0.049, 11.233], [9.323, 7.13, 11.922], [10.136, 8.002, 9.316], [2.851, 0.299, 9.276], [8.635, 5.38, 7.639], [1.447, 2.0, 5.77], [6.858, 9.633, 10.196], [6.224, 2.164, 10.802], [7.18, 9.331, 13.043], [9.29, 4.083, 11.603], [1.369, 2.82, 10.586], [1.71, 0.561, 5.049], [4.286, 3.112, 9.326], [5.759, 8.733, 12.411], [3.375, 7.465, 6.007], [9.518, 6.581, 5.429], [7.567, 1.694, 11.598], [7.717, 8.217, 6.103], [4.244, 5.763, 9.358], [3.365, 7.484, 7.632], [2.111, 4.739, 6.153], [1.609, 8.15, 11.441], [8.258, 4.146, 8.614], [6.875, 0.624, 7.164], [3.033, 4.495, 7.448], [9.944, 7.774, 7.717], [7.43, 7.809, 16.784], [0.265, 3.402, 11.614], [5.924, 9.937, 6.616], [8.842, 2.826, 7.862], [9.63, 9.482, 9.749], [4.935, 7.755, 5.552], [0.576, 4.932, 6.651], [10.242, 9.147, 5.523], [1.163, 7.83, 9.865], [8.257, 10.288, 9.602], [5.814, 2.659, 9.305], [5.98, 1.523, 8.156], [9.172, 7.094, 10.286], [5.408, 9.302, 10.881], [8.936, 4.293, 10.046], [8.274, 8.21, 12.618], [1.67, 0.915, 8.379], [10.326, 1.927, 5.893], [8.086, 10.448, 8.009], [2.071, 4.143, 9.922], [2.877, 7.413, 12.059], [4.168, 3.143, 19.3], [6.644, 1.494, 16.013], [1.444, 4.722, 24.946], [8.44, 10.244, 19.54], [8.45, 6.167, 23.416], [8.234, 10.311, 17.373], [1.457, 10.418, 17.11], [10.297, 7.67, 20.781], [8.425, 1.123, 21.172], [1.337, 3.446, 17.336], [6.693, 2.331, 22.94], [6.898, 2.447, 20.824], [1.438, 2.278, 24.884], [6.818, 6.492, 19.311], [3.193, 3.574, 24.523], [1.352, 1.147, 21.25], [6.694, 3.581, 24.527], [3.124, 0.63, 19.387], [4.948, 9.972, 24.943], [1.236, 10.318, 19.139], [10.191, 7.574, 22.925], [3.226, 7.454, 20.832], [8.618, 8.889, 21.003], [1.434, 6.483, 21.384], [9.787, 7.331, 17.383], [2.848, 4.269, 18.385], [6.698, 10.301, 23.13], [8.45, 9.979, 24.941], [5.027, 10.234, 19.591], [3.198, 5.045, 23.131], [9.991, 6.414, 19.222], [6.645, 7.691, 20.831], [10.194, 10.3, 23.119], [10.016, 8.96, 18.826], [3.192, 2.324, 22.935], [8.588, 3.664, 21.098], [4.948, 0.915, 23.421], [10.198, 8.828, 24.509], [1.445, 0.912, 23.408], [10.186, 2.328, 22.929], [9.393, 3.176, 15.908], [3.22, 5.497, 14.502], [4.832, 8.966, 21.091], [8.446, 2.286, 24.892], [4.948, 6.163, 23.42], [2.851, 6.152, 19.222], [3.199, 8.826, 24.513], [6.708, 7.579, 22.934], [3.201, 7.572, 22.93], [3.2, 10.297, 23.122], [4.942, 4.724, 24.951], [5.356, 10.124, 17.349], [4.929, 6.429, 21.322], [1.447, 7.531, 24.878], [6.624, 1.19, 19.204], [10.282, 2.575, 20.661], [8.253, 5.19, 19.633], [8.457, 7.535, 24.891], [6.697, 5.052, 23.137], [0.24, 5.754, 16.464], [8.445, 0.919, 23.414], [1.447, 6.158, 23.412], [3.092, 2.141, 20.782], [4.94, 2.281, 24.897], [5.008, 1.305, 21.217], [4.953, 7.532, 24.889], [8.447, 4.729, 24.948], [10.196, 5.046, 23.127], [3.777, 5.674, 17.095], [6.703, 8.829, 24.519], [10.193, 3.575, 24.519], [1.448, 9.972, 24.934], [3.974, 3.333, 16.624], [1.648, 3.46, 20.106], [3.803, 8.502, 18.892], [6.806, 10.283, 16.343], [7.177, 6.204, 15.998], [3.728, 7.494, 13.926], [3.198, 7.38, 17.574], [7.373, 0.402, 12.604], [8.469, 5.51, 17.391], [6.729, 9.16, 19.397], [6.27, 4.517, 16.436], [8.383, 6.167, 14.809], [2.167, 8.908, 14.539], [8.44, 6.378, 21.318], [10.164, 1.055, 19.297], [5.608, 6.321, 14.919], [3.973, 8.066, 16.151], [0.304, 0.534, 14.542], [5.842, 2.798, 17.702], [9.992, 8.642, 15.798], [1.473, 7.744, 17.374], [10.164, 4.125, 17.087], [5.055, 3.498, 14.056], [9.625, 3.662, 18.826], [6.907, 9.433, 14.66], [4.549, 4.552, 15.286], [0.899, 9.745, 15.485], [6.76, 3.785, 19.339], [1.538, 8.846, 20.469]]}, "structure_after_r2SCAN": {"cell_angstrom": [10.5, 10.5, 30.0], "elements": "Si O Si O O O O O O Si O O O O Si Si O Si O Si O O O O Si O Si Si O O Si O O Si Si Si O O O Si O Si O O O Si Si Si Si O O O O O O O O O O O Si Si O O Si O O Si O O O O O O O Hf Hf O O Hf O O O Hf O O Hf O Hf O O Hf O Hf O O Hf Hf O O Hf O O Hf O O O O Hf Hf Hf O O O O O Hf O Hf O O O O O O O O Hf Hf O O O Hf Hf Hf O O O O O O Hf Hf O O O O W W Yb W O O O O O O O O O O O Yb O O W O O O W W O O", "tags": "00010100001101010001111001111001111101100101001000011001000111011110001111212111112121212121211111221211212122221112212222211211122122121222122211111111111111111111111111111", "positions_angstrom": [[9.522, 5.212, 6.271], [1.116, 10.161, 7.482], [8.882, 2.516, 6.264], [1.945, 9.736, 11.504], [2.77, 6.05, 5.439], [8.274, 2.969, 12.278], [8.828, 3.955, 5.488], [6.67, 3.954, 8.837], [2.35, 8.626, 5.557], [1.227, 9.735, 5.892], [0.336, 7.711, 12.272], [9.249, 5.513, 12.273], [7.623, 1.512, 5.997], [4.618, 8.278, 9.943], [9.323, 7.994, 6.211], [3.392, 4.415, 9.016], [2.025, 3.406, 5.176], [4.542, 7.228, 8.722], [2.175, 1.933, 7.227], [2.923, 0.361, 10.888], [8.545, 1.148, 10.393], [0.78, 1.817, 9.412], [2.47, 1.845, 11.376], [5.944, 7.46, 7.903], [6.15, 8.318, 6.523], [4.487, 0.045, 11.218], [9.396, 7.084, 11.876], [10.179, 7.995, 9.301], [2.871, 0.304, 9.263], [8.635, 5.38, 7.639], [1.447, 2.0, 5.77], [6.899, 9.603, 10.197], [6.243, 2.145, 10.791], [7.252, 9.276, 12.978], [9.314, 4.038, 11.595], [1.395, 2.802, 10.595], [1.71, 0.561, 5.049], [4.292, 3.115, 9.33], [5.796, 8.692, 12.387], [3.375, 7.465, 6.007], [9.518, 6.581, 5.429], [7.584, 1.676, 11.589], [7.717, 8.217, 6.103], [4.243, 5.766, 9.364], [3.365, 7.484, 7.632], [2.111, 4.739, 6.153], [1.672, 8.122, 11.408], [8.258, 4.146, 8.614], [6.875, 0.624, 7.164], [3.033, 4.495, 7.448], [9.944, 7.774, 7.717], [8.02, 7.602, 16.659], [0.282, 3.352, 11.622], [5.924, 9.937, 6.616], [8.842, 2.826, 7.862], [9.659, 9.467, 9.755], [4.935, 7.755, 5.552], [0.576, 4.932, 6.651], [10.242, 9.147, 5.523], [1.213, 7.826, 9.831], [8.291, 10.276, 9.595], [5.817, 2.657, 9.304], [5.98, 1.523, 8.156], [9.233, 7.056, 10.247], [5.439, 9.296, 10.858], [8.947, 4.248, 10.042], [8.323, 8.146, 12.555], [1.67, 0.915, 8.379], [10.326, 1.927, 5.893], [8.086, 10.448, 8.009], [2.077, 4.132, 9.927], [2.948, 7.36, 11.984], [4.476, 3.045, 19.153], [6.914, 1.497, 15.862], [1.766, 4.597, 24.753], [8.764, 10.111, 19.377], [8.771, 6.042, 23.223], [8.53, 10.239, 17.215], [1.821, 10.344, 16.998], [10.626, 7.537, 20.592], [8.728, 0.975, 21.007], [1.663, 3.391, 17.18], [7.014, 2.207, 22.747], [7.232, 2.31, 20.66], [1.76, 2.154, 24.69], [7.154, 6.366, 19.118], [3.515, 3.45, 24.329], [1.68, 1.026, 21.068], [7.016, 3.457, 24.334], [3.452, 0.502, 19.242], [5.269, 9.848, 24.75], [1.558, 10.211, 19.005], [10.513, 7.449, 22.732], [3.547, 7.328, 20.658], [8.949, 8.746, 20.808], [1.755, 6.363, 21.2], [10.108, 7.249, 17.204], [3.157, 4.166, 18.228], [7.019, 10.176, 22.936], [8.772, 9.854, 24.748], [5.34, 10.111, 19.455], [3.519, 4.921, 22.938], [10.285, 6.312, 19.028], [6.969, 7.554, 20.638], [10.516, 10.176, 22.926], [10.346, 8.86, 18.648], [3.514, 2.2, 22.742], [8.913, 3.517, 20.932], [5.269, 0.791, 23.228], [10.519, 8.703, 24.316], [1.767, 0.788, 23.215], [10.508, 2.203, 22.736], [9.731, 2.98, 15.769], [3.559, 5.434, 14.321], [5.148, 8.832, 20.929], [8.767, 2.161, 24.699], [5.269, 6.039, 23.226], [3.147, 6.048, 19.045], [3.52, 8.702, 24.32], [7.029, 7.455, 22.741], [3.523, 7.448, 22.737], [3.521, 10.172, 22.929], [5.263, 4.6, 24.758], [5.635, 10.063, 17.23], [5.244, 6.294, 21.13], [1.769, 7.406, 24.685], [6.932, 1.082, 19.037], [10.611, 2.453, 20.482], [8.576, 5.046, 19.469], [8.779, 7.411, 24.698], [7.018, 4.927, 22.944], [0.502, 5.661, 16.265], [8.767, 0.795, 23.221], [1.768, 6.034, 23.219], [3.417, 2.02, 20.604], [5.262, 2.157, 24.703], [5.327, 1.177, 21.046], [5.274, 7.407, 24.696], [8.768, 4.605, 24.754], [10.518, 4.921, 22.934], [4.079, 5.557, 16.929], [7.024, 8.704, 24.326], [10.514, 3.451, 24.325], [1.77, 9.848, 24.74], [4.262, 3.22, 16.466], [1.973, 3.32, 19.936], [4.137, 8.388, 18.735], [7.073, 10.287, 16.217], [7.522, 6.016, 15.887], [4.009, 7.447, 13.752], [3.515, 7.28, 17.405], [7.399, 0.358, 12.574], [8.785, 5.26, 17.276], [7.042, 9.051, 19.252], [6.55, 4.387, 16.339], [8.708, 5.82, 14.687], [2.546, 8.914, 14.375], [8.762, 6.242, 21.135], [10.476, 0.917, 19.16], [5.954, 6.217, 14.813], [4.299, 7.973, 15.982], [0.649, 0.519, 14.439], [6.098, 2.7, 17.611], [10.361, 8.566, 15.627], [1.785, 7.654, 17.193], [10.458, 4.019, 16.921], [5.395, 3.417, 13.899], [9.99, 3.537, 18.7], [7.064, 9.316, 14.602], [4.857, 4.465, 15.141], [1.254, 9.703, 15.355], [7.071, 3.669, 19.207], [1.858, 8.711, 20.291]]}, "run_times": ["melt and quench of 2 cells with the learned potential PET-MAD, 64 runs (173 atoms): 2,274 to 6,916 s each on 4 vCPUs (AMD EPYC, Intel Xeon).", "r²SCAN relaxation in VASP, 128 runs (173 atoms): 1,358 to 14,206 s each on 16 vCPUs (AMD EPYC, Intel Xeon).", "HSE06 single point in VASP, 4 runs (173 atoms): 2,264 to 3,886 s each on 16 vCPUs (AMD EPYC, Intel Xeon)."]}